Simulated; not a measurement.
{"formula": "Mg(HSeO3)2", "space_group": "P2_1/c", "property": "infrared spectrum", "method": {"name": "r²SCAN, from the harmonic vibrations at Γ and the Born charges", "program": "dft", "known_error": "In our tests of r²SCAN on 200 measured infrared and Raman lines of 41 crystals, half of the frequencies were within 1.6% and nine in ten within 7%, soft ones worst, but no intensity was compared with a measurement."}, "notes": ["By symmetry, the optical modes are 15Ag + 15Bg, seen in Raman spectra alone; and 17Au + 16Bu, seen in infrared spectra alone.", "Only a few kinds of bond are examined in naming a mode's motion, so it may also stretch others.", "The lines are at their harmonic, transverse frequencies. Stability away from Γ wasn't calculated. Intensities are areas, averaged over directions and for a mole of the formula as it's written. A relative one has the largest as 100, and is null where symmetry forbids the line. Brackets give the direction of the field that is absorbed. Only the main shares of the kinetic energy are given.", "Harmonic stretches of bonds to H lie several per cent above the real ones.", "The remaining notes are on the crystal's structure and ground state.", "The gap in r²SCAN is typically 20 to 30% too narrow, by our tests."], "values": {"infrared_active_lines": 33, "strongest_line_cm-1": 2946, "its_intensity_km_per_mol": 4227, "total_intensity_km_per_mol": 10472, "highest_polar_longitudinal_frequency_cm-1": 3043, "lines": [{"frequency_cm-1": 76, "symmetry": "Ag", "relative_intensity": null, "raman_active": true, "kinetic_energy": "O 65%, Se 34%"}, {"frequency_cm-1": 77, "symmetry": "Bg", "relative_intensity": null, "raman_active": true, "kinetic_energy": "Se 54%, O 46%", "motion": "shifts HSeO₃ groups"}, {"frequency_cm-1": 80, "symmetry": "Au (∥ b)", "relative_intensity": 0, "raman_active": false, "kinetic_energy": "Se 58%, O 34%", "motion": "shifts HSeO₃ groups"}, {"frequency_cm-1": 88, "symmetry": "Ag", "relative_intensity": null, "raman_active": true, "kinetic_energy": "Se 65%, O 35%", "motion": "shifts HSeO₃ groups"}, {"frequency_cm-1": 103, "symmetry": "Bu (⊥ b)", "relative_intensity": 0, "raman_active": false, "kinetic_energy": "Se 56%, O 37%", "motion": "shifts HSeO₃ groups"}, {"frequency_cm-1": 109, "symmetry": "Bg", "relative_intensity": null, "raman_active": true, "kinetic_energy": "Se 64%, O 36%", "motion": "shifts HSeO₃ groups"}, {"frequency_cm-1": 120, "symmetry": "Ag", "relative_intensity": null, "raman_active": true, "kinetic_energy": "O 63%, Se 36%", "motion": "turns HSeO₃ groups"}, {"frequency_cm-1": 124, "symmetry": "Au (∥ b)", "relative_intensity": 0, "raman_active": false, "kinetic_energy": "Se 63%, O 35%", "motion": "shifts HSeO₃ groups"}, {"frequency_cm-1": 126, "symmetry": "Bu (⊥ b)", "relative_intensity": 0, "raman_active": false, "kinetic_energy": "O 69%, Mg 17%", "motion": "turns HSeO₃ groups"}, {"frequency_cm-1": 139, "symmetry": "Bg", "relative_intensity": null, "raman_active": true, "kinetic_energy": "Se 60%, O 39%", "motion": "shifts HSeO₃ groups"}, {"frequency_cm-1": 152, "symmetry": "Au (∥ b)", "relative_intensity": 0, "raman_active": false, "kinetic_energy": "O 82%, Se 16%", "motion": "turns HSeO₃ groups"}, {"frequency_cm-1": 160, "symmetry": "Ag", "relative_intensity": null, "raman_active": true, "kinetic_energy": "Se 67%, O 33%", "motion": "shifts HSeO₃ groups"}, {"frequency_cm-1": 163, "symmetry": "Au (∥ b)", "relative_intensity": 0, "raman_active": false, "kinetic_energy": "O 73%", "motion": "turns HSeO₃ groups"}, {"frequency_cm-1": 165, "symmetry": "Bu (⊥ b)", "relative_intensity": 0, "raman_active": false, "kinetic_energy": "O 89%", "motion": "turns HSeO₃ groups"}, {"frequency_cm-1": 169, "symmetry": "Bg", "relative_intensity": null, "raman_active": true, "kinetic_energy": "O 70%, Se 29%", "motion": "turns HSeO₃ groups"}, {"frequency_cm-1": 227, "symmetry": "Bg", "relative_intensity": null, "raman_active": true, "kinetic_energy": "O 89%", "motion": "turns HSeO₃ groups"}, {"frequency_cm-1": 229, "symmetry": "Ag", "relative_intensity": null, "raman_active": true, "kinetic_energy": "O 78%, Se 22%", "motion": "turns HSeO₃ groups"}, {"frequency_cm-1": 256, "symmetry": "Au (∥ b)", "relative_intensity": 1, "raman_active": false, "kinetic_energy": "Mg 72%, O 18%"}, {"frequency_cm-1": 258, "symmetry": "Ag", "relative_intensity": null, "raman_active": true, "kinetic_energy": "O 95%", "motion": "turns HSeO₃ groups"}, {"frequency_cm-1": 266, "symmetry": "Bu (⊥ b)", "relative_intensity": 0, "raman_active": false, "kinetic_energy": "O 62%, Mg 19%, Se 17%", "motion": "turns HSeO₃ groups"}, {"frequency_cm-1": 272, "symmetry": "Bu (⊥ b)", "relative_intensity": 4, "raman_active": false, "kinetic_energy": "Mg 51%, O 39%"}, {"frequency_cm-1": 273, "symmetry": "Bg", "relative_intensity": null, "raman_active": true, "kinetic_energy": "O 93%", "motion": "turns HSeO₃ groups"}, {"frequency_cm-1": 279, "symmetry": "Au (∥ b)", "relative_intensity": 3, "raman_active": false, "kinetic_energy": "O 83%", "motion": "bends HSeO₃ groups"}, {"frequency_cm-1": 298, "symmetry": "Au (∥ b)", "relative_intensity": 0, "raman_active": false, "kinetic_energy": "O 51%, Mg 44%"}, {"frequency_cm-1": 309, "symmetry": "Bu (⊥ b)", "relative_intensity": 10, "raman_active": false, "kinetic_energy": "Mg 58%, O 37%"}, {"frequency_cm-1": 318, "symmetry": "Bu (⊥ b)", "relative_intensity": 6, "raman_active": false, "kinetic_energy": "Mg 53%, O 39%"}, {"frequency_cm-1": 326, "symmetry": "Au (∥ b)", "relative_intensity": 0, "raman_active": false, "kinetic_energy": "Mg 70%, O 20%"}, {"frequency_cm-1": 345, "symmetry": "Ag", "relative_intensity": null, "raman_active": true, "kinetic_energy": "O 90%", "motion": "bends HSeO₃ groups"}, {"frequency_cm-1": 350, "symmetry": "Bg", "relative_intensity": null, "raman_active": true, "kinetic_energy": "O 90%", "motion": "bends HSeO₃ groups"}, {"frequency_cm-1": 378, "symmetry": "Ag", "relative_intensity": null, "raman_active": true, "kinetic_energy": "O 92%", "motion": "bends HSeO₃ groups"}, {"frequency_cm-1": 386, "symmetry": "Bg", "relative_intensity": null, "raman_active": true, "kinetic_energy": "O 84%", "motion": "bends HSeO₃ groups"}, {"frequency_cm-1": 415, "symmetry": "Bu (⊥ b)", "relative_intensity": 4, "raman_active": false, "kinetic_energy": "O 46%, Mg 43%", "motion": "stretches Mg–O"}, {"frequency_cm-1": 418, "symmetry": "Au (∥ b)", "relative_intensity": 0, "raman_active": false, "kinetic_energy": "O 73%, Mg 21%", "motion": "bends HSeO₃ groups"}, {"frequency_cm-1": 431, "symmetry": "Bu (⊥ b)", "relative_intensity": 3, "raman_active": false, "kinetic_energy": "O 83%", "motion": "bends HSeO₃ groups"}, {"frequency_cm-1": 437, "symmetry": "Au (∥ b)", "relative_intensity": 0, "raman_active": false, "kinetic_energy": "O 66%, Mg 28%", "motion": "stretches Mg–O"}, {"frequency_cm-1": 475, "symmetry": "Ag", "relative_intensity": null, "raman_active": true, "kinetic_energy": "O 82%", "motion": "bends HSeO₃ groups"}, {"frequency_cm-1": 481, "symmetry": "Bg", "relative_intensity": null, "raman_active": true, "kinetic_energy": "O 85%", "motion": "bends HSeO₃ groups"}, {"frequency_cm-1": 494, "symmetry": "Au (∥ b)", "relative_intensity": 8, "raman_active": false, "kinetic_energy": "O 66%, Mg 17%", "motion": "bends HSeO₃ groups"}, {"frequency_cm-1": 500, "symmetry": "Bu (⊥ b)", "relative_intensity": 3, "raman_active": false, "kinetic_energy": "O 65%, Mg 18%", "motion": "bends HSeO₃ groups"}, {"frequency_cm-1": 575, "symmetry": "Ag", "relative_intensity": null, "raman_active": true, "kinetic_energy": "O 80%, Se 17%", "motion": "stretches Se–O"}, {"frequency_cm-1": 586, "symmetry": "Bg", "relative_intensity": null, "raman_active": true, "kinetic_energy": "O 79%, Se 17%", "motion": "stretches Se–O"}, {"frequency_cm-1": 587, "symmetry": "Bu (⊥ b)", "relative_intensity": 11, "raman_active": false, "kinetic_energy": "O 79%, Se 17%", "motion": "stretches Se–O"}, {"frequency_cm-1": 597, "symmetry": "Au (∥ b)", "relative_intensity": 0, "raman_active": false, "kinetic_energy": "O 77%, Se 18%", "motion": "stretches Se–O"}, {"frequency_cm-1": 745, "symmetry": "Ag", "relative_intensity": null, "raman_active": true, "kinetic_energy": "O 76%, Se 17%", "motion": "stretches Se–O"}, {"frequency_cm-1": 754, "symmetry": "Bu (⊥ b)", "relative_intensity": 18, "raman_active": false, "kinetic_energy": "O 76%, Se 18%", "motion": "stretches Se–O antisymmetrically"}, {"frequency_cm-1": 772, "symmetry": "Au (∥ b)", "relative_intensity": 0, "raman_active": false, "kinetic_energy": "O 60%, H 26%", "motion": "stretches Se–O"}, {"frequency_cm-1": 774, "symmetry": "Bg", "relative_intensity": null, "raman_active": true, "kinetic_energy": "O 74%", "motion": "stretches Se–O"}, {"frequency_cm-1": 858, "symmetry": "Bg", "relative_intensity": null, "raman_active": true, "kinetic_energy": "H 81%, O 17%", "motion": "bends HSeO₃ groups"}, {"frequency_cm-1": 858, "symmetry": "Ag", "relative_intensity": null, "raman_active": true, "kinetic_energy": "H 88%", "motion": "bends HSeO₃ groups"}, {"frequency_cm-1": 869, "symmetry": "Bu (⊥ b)", "relative_intensity": 9, "raman_active": false, "kinetic_energy": "H 87%", "motion": "bends HSeO₃ groups"}, {"frequency_cm-1": 870, "symmetry": "Au (∥ b)", "relative_intensity": 8, "raman_active": false, "kinetic_energy": "O 86%", "motion": "stretches Se–O"}, {"frequency_cm-1": 871, "symmetry": "Ag", "relative_intensity": null, "raman_active": true, "kinetic_energy": "O 88%", "motion": "stretches Se–O"}, {"frequency_cm-1": 889, "symmetry": "Bu (⊥ b)", "relative_intensity": 9, "raman_active": false, "kinetic_energy": "O 86%", "motion": "stretches Se–O"}, {"frequency_cm-1": 895, "symmetry": "Au (∥ b)", "relative_intensity": 1, "raman_active": false, "kinetic_energy": "H 69%, O 27%", "motion": "bends HSeO₃ groups"}, {"frequency_cm-1": 922, "symmetry": "Bg", "relative_intensity": null, "raman_active": true, "kinetic_energy": "O 84%", "motion": "stretches Se–O"}, {"frequency_cm-1": 1247, "symmetry": "Au (∥ b)", "relative_intensity": 0, "raman_active": false, "kinetic_energy": "H 94%", "motion": "bends HSeO₃ groups"}, {"frequency_cm-1": 1248, "symmetry": "Bu (⊥ b)", "relative_intensity": 3, "raman_active": false, "kinetic_energy": "H 94%", "motion": "bends HSeO₃ groups"}, {"frequency_cm-1": 1292, "symmetry": "Bg", "relative_intensity": null, "raman_active": true, "kinetic_energy": "H 94%", "motion": "bends HSeO₃ groups"}, {"frequency_cm-1": 1295, "symmetry": "Ag", "relative_intensity": null, "raman_active": true, "kinetic_energy": "H 94%", "motion": "bends HSeO₃ groups"}, {"frequency_cm-1": 2861, "symmetry": "Ag", "relative_intensity": null, "raman_active": true, "kinetic_energy": "H 93%", "motion": "stretches O–H"}, {"frequency_cm-1": 2863, "symmetry": "Bg", "relative_intensity": null, "raman_active": true, "kinetic_energy": "H 93%", "motion": "stretches O–H"}, {"frequency_cm-1": 2911, "symmetry": "Bu (⊥ b)", "relative_intensity": 44, "raman_active": false, "kinetic_energy": "H 93%", "motion": "stretches O–H"}, {"frequency_cm-1": 2946, "symmetry": "Au (∥ b)", "relative_intensity": 100, "raman_active": false, "kinetic_energy": "H 93%", "motion": "stretches O–H"}]}, "structure": {"cell": {"a": 5.575, "b": 5.26, "c": 10.551, "beta": 120.91}, "sites": [["Mg", "2a", 0, 0, 0], ["H", "4e", 0.2965, 0.0394, 0.5273], ["Se", "4e", 0.3226, 0.6825, 0.3349], ["O", "4e", 0.1747, 0.5751, 0.7203], ["O", "4e", 0.2572, 0.7474, 0.4714], ["O", "4e", 0.314, 0.2166, 0.5675]], "relaxed_in": "r²SCAN", "starting_structure": "a measured one from the Crystallography Open Database"}, "ground_state": {"method": "r²SCAN", "program": "dft", "energy_above_hull_meV_per_atom": 0, "magnetic_order": "none"}, "notes_on_the_results": {"notes": ["The Born charges, as means over directions and each element's atoms, are 2.41 for Mg, 0.73 for H, 2.65 for Se and −1.53 for O. A line's dipole needn't follow from the mean Born charges, since their principal values run from 0.14 to 1.72 for H, from 1.80 to 3.26 for Se and from −2.61 to −0.85 for O."]}, "run_times": {"this_property": ["r²SCAN DFPT Γ-point phonons, permittivity and Born charges with their ground state (22 atoms, 36 k-points, further k-points of its own for the field's response): 35 s on 16 vCPUs (AMD EPYC)."]}}